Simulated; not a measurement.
{"formula": "Cs2Co3S4", "space_group": "Ibam", "property": "infrared spectrum", "method": {"name": "r²SCAN, from the harmonic vibrations at Γ and the Born charges, with those charges from Berry phases, and with the electronic permittivity in HSE06", "program": "dft", "known_error": "In our tests of r²SCAN on 200 measured infrared and Raman lines of 41 crystals, half of the frequencies were within 1.6% and nine in ten within 7%, soft ones worst, but no intensity was compared with a measurement; none of those tests was on a magnet."}, "notes": ["In our tests HSE06's electronic permittivity was 5% below the measured one in MnO, and 7 to 25% below PBEsol+U's in four oxides.", "By symmetry, the optical modes are 6Ag + 8B1g + 6B2g + 7B3g, seen in Raman spectra alone; 6B1u + 6B2u + 7B3u, seen in infrared spectra alone; and 5Au, seen in neither.", "Only a few kinds of bond are examined in naming a mode's motion, so it may also stretch others.", "The lines are at their harmonic, transverse frequencies. Stability away from Γ wasn't calculated. Intensities are areas, averaged over directions and for a mole of the formula as it's written. A relative one has the largest as 100, and is null where symmetry forbids the line. Brackets give the direction of the field that is absorbed. Only the main shares of the kinetic energy are given.", "The remaining notes are on the crystal's structure and ground state.", "r²SCAN's large moments can open a gap in a chalcogenide or pnictide of Fe, Co or Ni that is really a metal, as FeSe is, though a real gap may also be over twice as wide.", "r²SCAN can choose the wrong magnetic order, or give one to a crystal that really has none."], "caution": "Some of these results are doubtful; see the notes after them.", "values": {"infrared_active_lines": 19, "strongest_line_cm-1": 296, "its_intensity_km_per_mol": 592, "total_intensity_km_per_mol": 1902, "highest_polar_longitudinal_frequency_cm-1": 348, "lines": [{"frequency_cm-1": 53, "symmetry": "B2g", "relative_intensity": null, "raman_active": true, "kinetic_energy": "Cs 92%"}, {"frequency_cm-1": 54, "symmetry": "Au", "relative_intensity": null, "raman_active": false, "kinetic_energy": "Cs 88%"}, {"frequency_cm-1": 54, "symmetry": "B3g", "relative_intensity": null, "raman_active": true, "kinetic_energy": "Cs 98%"}, {"frequency_cm-1": 56, "symmetry": "B3u (∥ a)", "relative_intensity": 0, "raman_active": false, "kinetic_energy": "Cs 75%, Co 16%"}, {"frequency_cm-1": 58, "symmetry": "B2u (∥ b)", "relative_intensity": 0, "raman_active": false, "kinetic_energy": "Cs 98%"}, {"frequency_cm-1": 59, "symmetry": "B1g", "relative_intensity": null, "raman_active": true, "kinetic_energy": "Cs 80%"}, {"frequency_cm-1": 63, "symmetry": "Ag", "relative_intensity": null, "raman_active": true, "kinetic_energy": "Cs 100%"}, {"frequency_cm-1": 66, "symmetry": "B3u (∥ a)", "relative_intensity": 4, "raman_active": false, "kinetic_energy": "Cs 58%, Co 27%, S 15%"}, {"frequency_cm-1": 67, "symmetry": "B2u (∥ b)", "relative_intensity": 4, "raman_active": false, "kinetic_energy": "Cs 55%, Co 30%, S 15%"}, {"frequency_cm-1": 75, "symmetry": "B1g", "relative_intensity": null, "raman_active": true, "kinetic_energy": "Cs 98%"}, {"frequency_cm-1": 75, "symmetry": "Ag", "relative_intensity": null, "raman_active": true, "kinetic_energy": "Cs 99%"}, {"frequency_cm-1": 80, "symmetry": "B1u (∥ c)", "relative_intensity": 0, "raman_active": false, "kinetic_energy": "Co 58%, S 40%"}, {"frequency_cm-1": 87, "symmetry": "B3u (∥ a)", "relative_intensity": 0, "raman_active": false, "kinetic_energy": "Co 50%, S 30%, Cs 20%"}, {"frequency_cm-1": 90, "symmetry": "B1u (∥ c)", "relative_intensity": 17, "raman_active": false, "kinetic_energy": "Cs 51%, Co 26%, S 22%"}, {"frequency_cm-1": 92, "symmetry": "B1g", "relative_intensity": null, "raman_active": true, "kinetic_energy": "S 41%, Co 39%, Cs 20%"}, {"frequency_cm-1": 103, "symmetry": "Au", "relative_intensity": null, "raman_active": false, "kinetic_energy": "Co 58%, S 30%"}, {"frequency_cm-1": 108, "symmetry": "B3g", "relative_intensity": null, "raman_active": true, "kinetic_energy": "Co 72%, S 26%"}, {"frequency_cm-1": 114, "symmetry": "B1g", "relative_intensity": null, "raman_active": true, "kinetic_energy": "Co 70%, S 29%"}, {"frequency_cm-1": 117, "symmetry": "B2g", "relative_intensity": null, "raman_active": true, "kinetic_energy": "Co 53%, S 41%"}, {"frequency_cm-1": 123, "symmetry": "B3g", "relative_intensity": null, "raman_active": true, "kinetic_energy": "Co 66%, S 34%"}, {"frequency_cm-1": 123, "symmetry": "B1u (∥ c)", "relative_intensity": 0, "raman_active": false, "kinetic_energy": "Co 74%, S 26%"}, {"frequency_cm-1": 132, "symmetry": "B2g", "relative_intensity": null, "raman_active": true, "kinetic_energy": "Co 71%, S 27%"}, {"frequency_cm-1": 133, "symmetry": "Ag", "relative_intensity": null, "raman_active": true, "kinetic_energy": "Co 73%, S 26%"}, {"frequency_cm-1": 143, "symmetry": "B3u (∥ a)", "relative_intensity": 0, "raman_active": false, "kinetic_energy": "Co 78%, S 22%"}, {"frequency_cm-1": 151, "symmetry": "B2u (∥ b)", "relative_intensity": 1, "raman_active": false, "kinetic_energy": "Co 56%, S 44%"}, {"frequency_cm-1": 157, "symmetry": "B3g", "relative_intensity": null, "raman_active": true, "kinetic_energy": "Co 55%, S 45%"}, {"frequency_cm-1": 169, "symmetry": "B1g", "relative_intensity": null, "raman_active": true, "kinetic_energy": "Co 73%, S 26%"}, {"frequency_cm-1": 215, "symmetry": "Au", "relative_intensity": null, "raman_active": false, "kinetic_energy": "S 100%"}, {"frequency_cm-1": 218, "symmetry": "B2u (∥ b)", "relative_intensity": 17, "raman_active": false, "kinetic_energy": "S 74%, Co 26%"}, {"frequency_cm-1": 223, "symmetry": "B3g", "relative_intensity": null, "raman_active": true, "kinetic_energy": "S 57%, Co 43%", "motion": "stretches Co–S"}, {"frequency_cm-1": 226, "symmetry": "B2g", "relative_intensity": null, "raman_active": true, "kinetic_energy": "S 60%, Co 40%", "motion": "stretches Co–S"}, {"frequency_cm-1": 229, "symmetry": "B1g", "relative_intensity": null, "raman_active": true, "kinetic_energy": "Co 50%, S 50%", "motion": "stretches Co–S"}, {"frequency_cm-1": 230, "symmetry": "Ag", "relative_intensity": null, "raman_active": true, "kinetic_energy": "S 80%, Co 20%"}, {"frequency_cm-1": 240, "symmetry": "B3u (∥ a)", "relative_intensity": 15, "raman_active": false, "kinetic_energy": "S 71%, Co 29%", "motion": "stretches Co–S"}, {"frequency_cm-1": 241, "symmetry": "B1u (∥ c)", "relative_intensity": 0, "raman_active": false, "kinetic_energy": "S 56%, Co 44%", "motion": "stretches Co–S"}, {"frequency_cm-1": 279, "symmetry": "B3g", "relative_intensity": null, "raman_active": true, "kinetic_energy": "S 68%, Co 32%", "motion": "stretches Co–S"}, {"frequency_cm-1": 281, "symmetry": "B2g", "relative_intensity": null, "raman_active": true, "kinetic_energy": "S 94%", "motion": "stretches Co–S"}, {"frequency_cm-1": 285, "symmetry": "Ag", "relative_intensity": null, "raman_active": true, "kinetic_energy": "S 93%", "motion": "stretches Co–S"}, {"frequency_cm-1": 285, "symmetry": "Au", "relative_intensity": null, "raman_active": false, "kinetic_energy": "S 93%", "motion": "stretches Co–S"}, {"frequency_cm-1": 293, "symmetry": "B1g", "relative_intensity": null, "raman_active": true, "kinetic_energy": "S 69%, Co 31%", "motion": "stretches Co–S"}, {"frequency_cm-1": 296, "symmetry": "B2u (∥ b)", "relative_intensity": 100, "raman_active": false, "kinetic_energy": "S 66%, Co 34%", "motion": "stretches Co–S"}, {"frequency_cm-1": 297, "symmetry": "B3u (∥ a)", "relative_intensity": 87, "raman_active": false, "kinetic_energy": "S 67%, Co 33%", "motion": "stretches Co–S"}, {"frequency_cm-1": 297, "symmetry": "Ag", "relative_intensity": null, "raman_active": true, "kinetic_energy": "S 99%", "motion": "stretches Co–S"}, {"frequency_cm-1": 300, "symmetry": "B1u (∥ c)", "relative_intensity": 3, "raman_active": false, "kinetic_energy": "S 71%, Co 29%", "motion": "stretches Co–S"}, {"frequency_cm-1": 302, "symmetry": "B2u (∥ b)", "relative_intensity": 19, "raman_active": false, "kinetic_energy": "S 78%, Co 22%", "motion": "stretches Co–S"}, {"frequency_cm-1": 303, "symmetry": "B3u (∥ a)", "relative_intensity": 25, "raman_active": false, "kinetic_energy": "S 64%, Co 36%", "motion": "stretches Co–S"}, {"frequency_cm-1": 306, "symmetry": "B3g", "relative_intensity": null, "raman_active": true, "kinetic_energy": "S 70%, Co 30%", "motion": "stretches Co–S"}, {"frequency_cm-1": 314, "symmetry": "B2g", "relative_intensity": null, "raman_active": true, "kinetic_energy": "S 73%, Co 27%", "motion": "stretches Co–S"}, {"frequency_cm-1": 314, "symmetry": "Au", "relative_intensity": null, "raman_active": false, "kinetic_energy": "S 74%, Co 26%", "motion": "stretches Co–S"}, {"frequency_cm-1": 315, "symmetry": "B1u (∥ c)", "relative_intensity": 28, "raman_active": false, "kinetic_energy": "S 62%, Co 38%", "motion": "stretches Co–S"}, {"frequency_cm-1": 324, "symmetry": "B1g", "relative_intensity": null, "raman_active": true, "kinetic_energy": "S 73%, Co 27%", "motion": "stretches Co–S"}]}, "structure": {"cell": {"a": 5.679, "b": 11.233, "c": 13.86}, "sites": [["Cs", "8j", 0.2357, 0.3789, 0], ["Co", "4a", 0, 0, 0.25], ["Co", "8g", 0, 0.2656, 0.25], ["S", "16k", 0.2233, 0.133, 0.1616]], "relaxed_in": "r²SCAN", "starting_structure": "a measured one from the Crystallography Open Database"}, "ground_state": {"method": "r²SCAN", "program": "dft", "energy_above_hull_meV_per_atom": 0, "magnetic_order": "antiferromagnetic"}, "notes_on_the_results": {"notes": ["The second strongest line, at 297 cm⁻¹, is 87% as strong as the strongest, so a small error could make them change places.", "The Born charges, as means over directions and each element's atoms, are 1.42 for Cs, 1.50 for Co and −1.84 for S. A line's dipole needn't follow from the mean Born charges, since their principal values run from 1.08 to 1.90 for Cs, from 0.40 to 3.17 for Co and from −2.57 to −1.16 for S.", "The remaining notes are on the crystal's structure and ground state.", "Learned potentials relaxed some other structures of this formula and put them higher, and DFT didn't calculate them, so one may still be lower.", "A non-collinear magnetic order, of which none was calculated, is likely to be lower."]}, "run_times": {"this_property": ["r²SCAN finite-difference Γ-point phonons with their ground state (18 atoms, 72 k-points, spin-polarised): 18 min on 16 vCPUs (Intel Xeon).", "r²SCAN single point with Berry-phase polarisation, 16 runs (18 atoms, 7×7×7 k-mesh, spin-polarised): 83 s to 6.3 min each on 16 vCPUs, summing to 66 min.", "HSE06 single point (18 atoms, 24 k-points, spin-polarised): 3.1 min on 16 vCPUs (Intel Xeon).", "HSE06 DFPT permittivity and Born charges with their ground state (18 atoms, 24 k-points, further k-points of its own for the field's response, spin-polarised): 26 min on 32 vCPUs (Intel Xeon).", "Together these used 37 vCPU-hours."]}}